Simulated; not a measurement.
{"formula": "K2ZrF6", "space_group": "Cmcm", "property": "relaxed structure and formation energy", "method": {"name": "r²SCAN", "program": "dft", "known_error": "On oxides and halides in our tests, it missed measured formation enthalpies by 0.07 eV per atom and volumes by 1% on average. Its competing phases and elements may have used any of our builds. Put on one zero, their energies agreed within 0.13 meV per atom in nine of ten, but about one magnetic run in fifty ended in another state."}, "notes": ["A learned potential took the relaxation's first steps, and DFT finished it. No distortion of lower symmetry was looked for, except any that an order of spins or orbitals brings, so the crystal may be unstable against one.", "The hull is built from a list of measured and predicted phases of these elements, in the same method. Most of those were relaxed by a learned potential and then loosely by DFT, which in a few left the potential's cell as it was.", "In our tests the cohesive energies of 22 transition metals missed by 0.4 eV per atom on average, and a compound carries its elements' errors in proportion.", "A label such as F1 counts that element's sites, in the structure's order.", "The formation energy is relative to bcc K, ω-Zr (lower in r²SCAN than its usual form) and F₂ molecules.", "The gap of a halide in r²SCAN is typically 25 to 35% too narrow, by our tests."], "caution": "Some of these results are doubtful; see the notes after them.", "structure": {"cell": {"a": 6.569, "b": 11.459, "c": 6.872}, "sites": [["K", "8f", 0, 0.1553, -0.0001], ["Zr", "4c", 0, 0.5521, 0.25], ["F", "8f", 0, 0.3996, 0.0476], ["F", "8g", 0.1905, 0.6995, 0.25], ["F", "8g", 0.2071, 0.9917, 0.25]], "relaxed_in": "r²SCAN", "before_relaxation": {"source": "a calculated one from the Materials Project", "space_group": "Cmcm", "cell": {"a": 6.56, "b": 11.411, "c": 6.883}, "sites": [["K", "8f", 0, 0.1553, 0.0001], ["Zr", "4c", 0, 0.5517, 0.25], ["F", "8f", 0, 0.3993, 0.0476], ["F", "8g", 0.1911, 0.6996, 0.25], ["F", "8g", 0.2064, 0.9909, 0.25]]}}, "values": {"formation_energy_eV_per_atom": -3.695, "energy_above_hull_meV_per_atom": 0, "cohesive_energy_eV_per_atom": 5.1, "band_gap_eV": 6.65, "gap_is_direct": false, "least_direct_gap_eV": 6.68, "density_g_per_cm3": 3.64, "volume_Å3_per_atom": 14.37, "magnetic_order": "none", "dimensions_of_bonding": 3, "is_polar": false, "nearest_neighbours_Å": {"Zr–F": 2.04, "K–F": 2.7}, "neighbours": {"K": "9 F at 2.70 to 2.88 Å [2 more F at 3.36 Å]", "Zr": "8 F at 2.04 to 2.23 Å [ZrF₈ triangular dodecahedron]", "F1": "2 Zr at 2.12 and 2.23 Å (113° apart) and 1 K at 2.82 Å", "F2": "1 Zr at 2.10 Å and 4 K (2 at 2.70 and 2 at 2.71 Å)", "F3": "1 Zr at 2.04 Å and 4 K (2 at 2.76 and 2 at 2.88 Å)"}, "shortest_distances_of_other_pairs_Å": {"K–K": 3.44, "Zr–Zr": 3.64, "K–Zr": 3.77}, "lowest_mixture_of_other_formulas": [{"formula": "K5Zr2F13", "space_group": "C2/m", "share_of_atoms": 0.741, "formation_energy_eV_per_atom": -3.628, "structure_is_by_analogy": true}, {"formula": "KZrF5", "space_group": "P-1", "share_of_atoms": 0.259, "formation_energy_eV_per_atom": -3.844, "structure_is_from": "the Materials Project"}], "energy_above_that_mixture_meV_per_atom": -11}, "measured": ["Measured at 295 K, in space group C2/c: a = 6.566 Å, b = 11.444 Å, c = 6.942 Å and β = 90.57° (Smrčok et al., Crystal Growth & Design, 2020; COD 4517758). The relaxed volume is 0.8% smaller. The relaxed crystal is more symmetric than the measured one: its cell's shape differs by strains of up to 0.9%, and its atoms are displaced by up to 0.23 Å.", "Measured: density 3.58 g/cm³ (orthorhombic).", "Measured: volume 14.46 Å³/atom (diffraction)."], "notes_on_the_results": {"notes": ["Through its 8 F, Zr shares edges with 2 Zr. That count leaves out K.", "Another structure of this formula, a measured one (COD 4517758) in space group C2/c, lies 1 meV per atom below the crystal, which counts as a tie, and has nearly the same volume.", "The relaxed crystal is itself among the listed phases, one from the Materials Project, and the Materials Project or the COD lists a sample in its space group.", "No moments survive from a start with parallel spins.", "The band gap is indirect, from the zone-boundary point k = (0, 1, 0.5) to the zone-boundary point k = (0.5, 0.5, 0). The least direct gap lies at a point near k = (0, 0.84, 0). Here k is in the reciprocal axes of the conventional cell."]}, "run_times": {"relaxation_and_ground_state": ["The learned potential PET-MAD, first guess at the structure, which DFT may not use (18 atoms): 10 s on 4 vCPUs (Intel Xeon).", "r²SCAN single point, 2 runs (18 atoms): 10 s (36 k-points, spin-polarised) and 12 s (144 k-points) on 4 vCPUs (AMD EPYC).", "r²SCAN relaxation (18 atoms, 36 k-points, 5 steps): 12 s on 4 vCPUs (AMD EPYC).", "r²SCAN single point with band energies (18 atoms, 36 k-points, bands at 66 k-points): 11 s on 16 vCPUs (AMD EPYC).", "r²SCAN single point with band energies, 2 runs (18 atoms, 36 k-points): 10 s (bands at 6 k-points) and 14 s (bands at 41 k-points) on 4 vCPUs (AMD EPYC).", "Together these used 7.5 vCPU-minutes."]}}